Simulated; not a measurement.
{"formula": "Na3AlP2", "space_group": "Ibam", "property": "band gap's change with temperature", "method": {"name": "the non-adiabatic theory of Allen, Heine and Cardona, with r²SCAN's electrons and harmonic phonons from displaced atoms in a supercell", "program": "VASP 6.6.1, with our DFT code for the Born charges and the electronic permittivity; UPET 0.3.1 for the learned potentials; phonopy 4.13.0 to test the phonons; and our own scripts for the force constants, the longest polar waves and Fröhlich's estimate", "known_error": "In our tests on tetrahedral group IV, III–V and II–VI semiconductors, 12 slopes near 300 K were typically 12% off measurement, mostly too gentle, and 15 zero-point shifts 40% off (most against the values in Miglio et al., arXiv:2011.12765), mostly too large in size, but other crystals may err far more: in LiH the method missed nearly all of the gap's measured fall from 0 to 300 K."}, "notes": ["Each shift, and each change of the cell, is from the static crystal, whose atoms are at rest. A band edge's shift is positive upward in energy. The edges' wave vectors are the ground state's, and a real or warm crystal may order its valleys otherwise. Excitons, spin–orbit coupling and the phonons' anharmonicity are left out.", "The phonons were calculated in one supercell, of 96 atoms and with one wave vector for its electrons, and interpolated to a mesh of 12×12×12, with a correction for longer polar waves.", "A broadening of the levels by 20 meV leaves the polar phonons' part of the slope unsure by about 20%, and usually too steep.", "Fröhlich's binding, αħω, is what the field of the polar phonons alone would give a carrier at its band edge, and is only for comparison. Its mass is the square of the mean of √m over directions and over the edge's bands, a polar phonon's energy from the edge.", "A band edge's k is in the reciprocal vectors of the cell that is given.", "The remaining notes are on the crystal's structure and ground state.", "The gap in r²SCAN is typically 20 to 30% too narrow, by our tests."], "caution": "Some of these results are doubtful; see the notes after them.", "values": {"slope_at_300_K_meV_per_K": null, "zero_point_shift_meV": null, "shift_at_300_K_meV": null, "change_from_0_to_300_K_meV": null, "band_gap_at_300_K_in_r²SCAN_eV": null, "by_vibrations_at_a_fixed_lattice": {"slope_at_300_K_meV_per_K": -0.51, "zero_point_shift_meV": -168, "shift_at_300_K_meV": -268}, "valence_edge_at_a_fixed_lattice": {"at": "a point near k = (0.55, 0, 0)", "slope_at_300_K_meV_per_K": 0.33, "zero_point_shift_meV": 104, "shift_at_300_K_meV": 170}, "conduction_edge_at_a_fixed_lattice": {"at": "a point near k = (0, 1, 0.27)", "slope_at_300_K_meV_per_K": -0.18, "zero_point_shift_meV": -63, "shift_at_300_K_meV": -99}, "frohlich_coupling": {"hole": 3.6, "electron": 1.7}, "frohlich_binding_meV": {"hole": 96, "electron": 46}, "frohlich_mass_m_e": {"hole": 2.3, "electron": 0.5}, "mean_electronic_permittivity": 5.7, "mean_static_permittivity": 15.2, "mean_polar_phonon_meV": 26, "mean_phonon_meV": 25, "rms_displacement_along_one_axis_pm": {"Na": {"0 K": 7.8, "300 K": 16.9}, "Al": {"0 K": 5.3, "300 K": 9.9}, "P": {"0 K": 5.5, "300 K": 10.7}}}, "structure": {"cell": {"a": 6.758, "b": 13.198, "c": 6.003}, "sites": [["Na", "4a", 0, 0, 0.25], ["Na", "8j", 0.1881, 0.3091, 0], ["Al", "4b", 0.5, 0, 0.25], ["P", "8j", 0.1975, 0.6013, 0]], "relaxed_in": "r²SCAN", "starting_structure": "a measured one from the Crystallography Open Database"}, "ground_state": {"method": "r²SCAN", "program": "our DFT code", "energy_above_hull_meV_per_atom": 0, "band_gap_eV": 1.87, "magnetic_order": "none"}, "notes_on_the_results": {"notes": ["The thermal expansion is left out, since in the learned potential PET-OMAD, which relaxes the structure in place of DFT, some modes change so steeply with strain that the approximation fails by 300 K, as it does near a soft mode or in a very anharmonic crystal.", "Taken at face value it gives a mean linear coefficient of 24.5 × 10⁻⁶/K.", "Without the expansion there are no totals, and the values at a fixed lattice aren't those of a real crystal.", "Halving that mesh moves the shifts at 0 and 300 K by 19 and 2 meV, and the slope by 0.07 meV/K.", "Another valley lies close to the valence edge, and may shift differently.", "The valence edge's shift was taken 0.09 Å⁻¹ from it, at the nearest point that the sums' meshes hold, which makes it less sure.", "The conduction edge's shift was taken 0.06 Å⁻¹ from it, at the nearest point that the sums' meshes hold, which makes it less sure.", "In VASP's runs for the vibrations, the gap between the wave vectors of the ground state's edges is 1.88 eV before any shift."]}, "run_times": {"this_property": ["Our DFT code, r²SCAN single point (12 atoms, 48 k-points): 5 s on 4 vCPUs (AMD EPYC).", "Our DFT code, r²SCAN DFPT permittivity and Born charges with their ground state (12 atoms, 48 k-points, further k-points of its own for the field's response): 11 s on 16 vCPUs (AMD EPYC).", "The learned potential PET-OMAD, relaxation, and quasi-harmonic phonons in supercells (12-atom unit cell): 1.8 min on 4 vCPUs (AMD EPYC).", "Our DFT code, r²SCAN single point with band energies, 7 runs (12 atoms, 32 k-points): from 5 s to 9 s (both of those: bands at 7 k-points) on 4 vCPUs (AMD EPYC), summing to 49 s."]}}